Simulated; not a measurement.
{"step": "Rh(acac)2* + H* → Rh(acac)* + Hacac*", "abbreviations": {"Hacac": "acetylacetone (enol), C5H8O2", "acac": "acetylacetonate, C5H7O2"}, "face": "Rh(211)", "about": "Part of a network of reactions for the thermal atomic layer deposition of Rh on itself. The slab was cut from the crystal at rev-vdW-DF2's lattice (a = 3.811 Å), and is 8.4 Å thick, with its lowest 50% of atoms held. It has (111) terraces three atoms wide, between (100) steps. In rev-vdW-DF2's tests of this slab with Cl, CO and an adatom, a finer k-mesh than the energies' moved an energy of adsorption by up to 0.02 eV (1.3%), a wider cell (where the site was the same) by 0.006 eV (0.4%), and more held layers by 0.03 eV (1.7%), where the percentages are of those energies' mean size. The clean slab has no moment in rev-vdW-DF2, but r²SCAN+rVV10 has a magnetic state that is 2 meV an atom lower, which isn't used.", "method": "Plane-wave PAW DFT in our DFT code. rev-vdW-DF2 made the structures and vibrations, from starts that learned potentials proposed, and r²SCAN+rVV10, optB88-vdW and RPBE are single points on those structures. optB88-vdW is close kin to rev-vdW-DF2, so their agreement shows little, and RPBE has no dispersion, so it binds large fragments too weakly. A star marks what is adsorbed. Each fragment is alone in its cell on a clean face, where a film that grows is crowded and rough. Energies are electronic, with no zero-point energy unless they say so. The slab is Rh120, with its lowest 60 atoms held, in a cell of 1.78 nm² by 25 Å, with a dipole correction. Its k-mesh is 2×2 shifted for structures and 2×2 shifted for energies, which are extrapolated from a Gaussian smearing of 0.2 eV. Each energy had a search for lower electronic states. rev-vdW-DF2's also tested for a magnet, and the other methods have spin only where it found one. Wavenumbers are with the slab held still, so by the reduced mass the stretch of a bond to one of its atoms is too low, by up to about half where that atom is much the lighter. Reactants and products are each at their lowest found, and apart, from runs that aren't among those timed here. Atoms count as bonded within 1.22 times the sum of their covalent radii plus 0.1 Å, and hollows of different stacking aren't told apart.", "search": "The learned potential PET-MAD began 64 scans, and refined the lowest. Another learned potential climbed from 32 copies of the lowest tops. DFT tried 2 of the lowest paths, and a lower one may exist. Moves between sites and conformers are taken to be faster than the step. One calculator jumped between all these structures, which is the likely cause of any warning on its trajectory's energy.", "known_errors": ["Against 15 barriers of small molecules on Ru, Rh, Ir and NiAl, derived from measurements (three are those of functionals that match molecular beams, one of them RPBE), the mean absolute error was 0.41 eV (46% of the mean size) in rev-vdW-DF2, 0.50 (55%) in r²SCAN+rVV10, 0.35 (39%) in optB88-vdW and 0.16 (18%) in RPBE. On average rev-vdW-DF2 put the 7 from the gas 0.56 eV (77%) too low, the 5 splittings on the surface 0.29 eV (31%) too low and the 3 recombinations 0.28 eV (22%) too high. In rev-vdW-DF2, 29 differences between them of over 0.2 eV (0.87 on average) were 58% off, and 86% had the right sign. So rev-vdW-DF2 missed our pass mark (0.2 eV and 25%, with differences under 50% off and 85% right in sign). RPBE met it. Trends between faces are barely tested. No measured case had a halogen, a precursor or a large ligand, or was on Mo or a silicide.", "In all 26 whole reactions that were checked against tabulated enthalpies (of metal halides, carbonyls and RuO₄), all four methods put the way from the gaseous precursor to the film too far uphill, by a mean 1.6 to 1.9 eV a molecule (47% to 57% of the mean size). Their spread doesn't show this error, and how it's shared among the steps is unknown.", "A random 162 steps were searched again on PET-MAD alone, about three times as hard and from another seed. In rev-vdW-DF2 its top was over 0.1 eV lower (about 14% of a typical barrier) in 24, and that much higher in 11. Only 10 of the lower ones were converged saddles that lead to the products, and those were at most 0.5 eV lower.", "As a test of the program alone, VASP made r²SCAN+rVV10 single points on the same structures for 1099 steps of smaller fragments without spin. Its barriers differed from our DFT code's by a mean 0.004 eV (0.6% of their mean size), and by at most 0.03."], "outcome": "On the lowest proposed path DFT couldn't converge this step's saddle, so the barrier is only an estimate, which may be too high or too low. The top is no stationary point: DFT relaxed it with its reacting coordinates held where PET-MAD's path was highest, and with springs on any other bond within the adsorbate that was about to part. ", "reaction_energy_eV": {"rev-vdW-DF2": -0.05, "r²SCAN+rVV10": 0.0, "optB88-vdW": 0.0, "RPBE": -0.18, "range": "0.18 eV, of values near zero (0.05 eV without RPBE)", "signs": "too near zero to tell"}, "in_rev-vdW-DF2": {"apart": {"Rh(acac)2*": "Rh to 5 Rh; C to 1 Rh (×4); O to 1 Rh (×2)", "H*": "H to 2 Rh", "Rh(acac)*": "Rh to 5 Rh; C to 1 Rh (×2); O to 1 Rh", "Hacac*": "C to 1 Rh (×3); O to 1 Rh"}, "at_the_top": {"bonds_to_the_slab_Å": {"Rh1–Rh(s)": [2.55, 2.57, 2.58, 2.79, 2.82], "C6–Rh(s)": [2.15], "O7–Rh(s)": [2.21], "C8–Rh(s)": [2.18], "C10–Rh(s)": [2.36], "O15–Rh(s)": [2.06], "C20–Rh(s)": [2.22], "C22–Rh(s)": [2.34, 2.42], "C24–Rh(s)": [2.22], "H30–Rh(s)": [1.91, 2.01]}, "own_bonds_Å": {"C2–C6": 1.5, "C6–O7": 1.35, "C6–C8": 1.47, "C8–C10": 1.45, "C10–C11": 1.51, "C10–O15": 1.31, "C16–C20": 1.51, "Rh1–O21": 2.09, "C20–O21": 1.3, "C20–C22": 1.48, "C22–C24": 1.48, "C24–C25": 1.51, "Rh1–O29": 2.1, "C24–O29": 1.3}, "bader_charge_e": -0.53, "bader_charges_e": {"Rh1": 0.46, "C2": 0.02, "C6": 0.52, "O7": -0.94, "C8": -0.1, "C10": 0.67, "C11": 0.02, "O15": -1.02, "C16": 0.02, "C20": 0.66, "O21": -0.99, "C22": -0.15, "C24": 0.67, "C25": 0.02, "O29": -1.01}, "work_function_eV": {"clean": 5.14, "with_it": 4.53}, "d_band_centre_of_the_bonded_atoms_when_clean_eV": -1.72, "largest_move_of_a_slab_atom_Å": 0.11}}, "notes": ["Whatever has over nine atoms other than H is in a wider cell than the rest. Each energy is taken against its own cell's clean slab."], "run_times": ["a search for a fragment's poses with the learned potential PET-MAD (149 atoms): 1,575 s on 16 vCPUs (AMD EPYC).", "a search for a step's saddles with the learned potential PET-MAD (150 atoms): 9,502 s on 16 vCPUs (Intel Xeon).", "rev-vdW-DF2 search for a saddle and its ends in our DFT code, with the learned potential PET-MAD choosing the steps (150 atoms): 19,679 s on 16 vCPUs (AMD EPYC).", "rev-vdW-DF2 relaxation of a slab in our DFT code (120 atoms): 124 s on 16 vCPUs (AMD EPYC).", "rev-vdW-DF2 single point on a slab in our DFT code, with a search for lower electronic states, 3 runs (120 to 150 atoms): 351 to 706 s each on 16 vCPUs (AMD EPYC, Intel Xeon).", "r²SCAN+rVV10 single point on a slab in our DFT code, with a search for lower electronic states, 2 runs (120 to 150 atoms): 295 to 399 s each on 16 vCPUs (AMD EPYC).", "optB88-vdW single point on a slab in our DFT code, with a search for lower electronic states, 2 runs (120 to 150 atoms): 85 to 157 s each on 16 vCPUs (AMD EPYC).", "RPBE single point on a slab in our DFT code, with a search for lower electronic states, 2 runs (120 to 150 atoms): 90 to 174 s each on 16 vCPUs (AMD EPYC, Intel Xeon).", "searches for saddles and their ends with a learned potential, and not DFT (150 atoms): 22 s on one shared H100.", "rev-vdW-DF2 force constants of an adsorbate by finite differences in our DFT code, 5 runs (150 atoms): 1,858 to 5,866 s each on 16 vCPUs (AMD EPYC, Intel Xeon)."]}